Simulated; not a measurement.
{"series": "Sb on Al's site in different crystals", "what_changes": "the host, in order of its band gap", "about": "These values are gathered from the members' own records, and the series may have further members that aren't given here. A pair of members is compared in the methods that have both. The methods disagree on it if two put it in opposite orders, each by more than any stated margin, and it's otherwise too close to tell if one is within that margin. Signs are counted likewise. A percentage is null where the mean size is within the margin. Agreement between methods doesn't show that they're right.", "quantities": [{"quantity": "the donor level, at which it stops being positive, in eV below the conduction-band bottom", "methods_and_checks": ["Each member is one guest atom in a supercell at one k-point, corrected for the cell's size, and usually by a larger cell in r²SCAN, which in narrow gaps has four. With VASP its structures were searched for in PBEsol and relaxed in r²SCAN, with rVV10 where that is named. The hybrids HSE06 and DD-RSH-CAM, in our DFT code, start mainly from those and from each other's, and r²SCAN's levels are set against HSE06's band edges, so the three aren't independent. Spin–orbit coupling is left out. Where an element has several sites, members may be on different ones. A value that isn't settled is left out, and the members' own records have further doubts. On 104 measured levels r²SCAN was 14% of the gap off on average, which passed our mark. It missed on 3d metals on a site and in Ge. On 105 measured levels HSE06 was 13% of the gap off on average, which passed our mark. It missed on 3d metals on a site, on interstitials and in Ge. On 98 measured levels DD-RSH-CAM was 16% of the gap off on average, which passed our mark. It missed on 3d metals on a site, on interstitials, in Ge, on single acceptors, on interstitial hydrogen and on 3d metals. The tests of the method as it's run here weren't blind: the calculation, and our rules for which values count, were refined after results on those cases had been seen, though nothing was fitted to them. In earlier blind tests against measurement, all three passed our mark on hydrogen and missed it on single donors, and r²SCAN passed it on 3d metals and missed it on single acceptors. A level in the gap is never negative, so the tally of signs says nothing here."], "members": [{"member": "In3AlAs4 (P-43m)", "note": "It isn't settled in HSE06.", "r²SCAN+rVV10": 0.06, "DD-RSH-CAM": 0.07}, {"member": "Ga7AlAs8 (F-43m)", "r²SCAN": 0.26, "HSE06": 0.23, "DD-RSH-CAM": 0.46}, {"member": "Ga3AlAs4 (P-43m)", "r²SCAN": 0.41, "HSE06": 0.35, "DD-RSH-CAM": 0.54}, {"member": "GaAlAs2 (P-4m2)", "r²SCAN": 0.55, "HSE06": 0.52, "DD-RSH-CAM": 0.65}, {"member": "AlAs (F-43m)", "r²SCAN": 0.68, "HSE06": 0.7, "DD-RSH-CAM": 0.76}, {"member": "Ga3AlP4 (P-43m)", "r²SCAN": 0.74, "HSE06": 0.71, "DD-RSH-CAM": 0.74}, {"member": "InAlP2 (P-4m2)", "r²SCAN": 0.99, "HSE06": 0.99, "DD-RSH-CAM": 1.02}, {"member": "AlP (F-43m)", "r²SCAN": 0.55, "HSE06": 0.6, "DD-RSH-CAM": 0.68}, {"member": "GaAl3P4 (P-43m)", "r²SCAN": 0.61, "HSE06": 0.61, "DD-RSH-CAM": 0.65}, {"member": "InAl3P4 (P-43m)", "r²SCAN": 0.85, "HSE06": 0.85, "DD-RSH-CAM": 0.89}, {"member": "YAl3N4 (Cm)", "note": "It is (+2/0) in HSE06. It isn't settled in DD-RSH-CAM.", "r²SCAN": 1.8, "HSE06": 1.82}, {"member": "InAl7N8 (Cm)", "r²SCAN": 1.57, "HSE06": 1.71, "DD-RSH-CAM": 1.8}, {"member": "Al7BN8 (Cm)", "r²SCAN": 2.14, "HSE06": 2.27, "DD-RSH-CAM": 2.49}, {"member": "LaAlO3 (R-3c)", "note": "It is (+2/0) in HSE06 and DD-RSH-CAM. It isn't settled in r²SCAN. It has no larger supercell.", "HSE06": 0.94, "DD-RSH-CAM": 1.07}, {"member": "GaAl7N8 (Cm)", "r²SCAN": 1.92, "HSE06": 2.06, "DD-RSH-CAM": 2.19}, {"member": "ScAl7N8 (Cm)", "note": "It is (+2/0) in HSE06 and DD-RSH-CAM.", "r²SCAN": 2.3, "HSE06": 2.36, "DD-RSH-CAM": 2.44}, {"member": "AlN (P6_3mc)", "note": "It is (+2/0) in HSE06 and DD-RSH-CAM.", "r²SCAN": 2.26, "HSE06": 2.38, "DD-RSH-CAM": 2.5}, {"member": "Y3Al5O12 (Ia-3d)", "note": "It is (+2/0) in each method.", "r²SCAN": 2.13, "HSE06": 2.15, "DD-RSH-CAM": 2.51}, {"member": "MgAl2O4 (Fd-3m)", "note": "It is (+2/0) in each method.", "r²SCAN": 3.09, "HSE06": 3.07, "DD-RSH-CAM": 3.43}, {"member": "Al2O3 (R-3c)", "note": "It is (+2/0) in each method. It was also given starting structures that our other runs suggested, which other members may have lacked.", "r²SCAN": 3.88, "HSE06": 3.93, "DD-RSH-CAM": 4.33}, {"member": "AlF3 (R-3c)", "note": "It is (+2/0) in DD-RSH-CAM.", "r²SCAN": 6.34, "HSE06": 6.48, "DD-RSH-CAM": 7.9}], "agreement": {"margin": 0.05, "all methods": {"on_each_member's_sign": {"agree": 21, "disagree": 0}, "on_each_pair's_order": {"agree": 178, "disagree": 1, "too_close_to_tell": 10}}, "HSE06 against DD-RSH-CAM": {"on_each_member's_sign": {"agree": 19, "disagree": 0}, "on_each_pair's_order": {"agree": 160, "disagree": 1, "too_close_to_tell": 10}, "mean_difference": -0.218, "mean_absolute_difference_as_percent_of_the_mean_size": 11.2, "mean_absolute_difference_in_changes_between_members_as_percent_of_their_mean_size": 14.1}, "r²SCAN against DD-RSH-CAM": {"on_each_member's_sign": {"agree": 18, "disagree": 0}, "on_each_pair's_order": {"agree": 143, "disagree": 1, "too_close_to_tell": 9}, "mean_difference": -0.262, "mean_absolute_difference_as_percent_of_the_mean_size": 13.1, "mean_absolute_difference_in_changes_between_members_as_percent_of_their_mean_size": 16.0}}}, {"quantity": "the acceptor level, at which it turns negative, in eV above the valence-band top", "methods_and_checks": ["Each member is one guest atom in a supercell at one k-point, corrected for the cell's size, and usually by a larger cell in r²SCAN, which in narrow gaps has four. With VASP its structures were searched for in PBEsol and relaxed in r²SCAN, with rVV10 where that is named. The hybrids HSE06 and DD-RSH-CAM, in our DFT code, start mainly from those and from each other's, and r²SCAN's levels are set against HSE06's band edges, so the three aren't independent. Spin–orbit coupling is left out. Where an element has several sites, members may be on different ones. A value that isn't settled is left out, and the members' own records have further doubts. On 104 measured levels r²SCAN was 14% of the gap off on average, which passed our mark. It missed on 3d metals on a site and in Ge. On 105 measured levels HSE06 was 13% of the gap off on average, which passed our mark. It missed on 3d metals on a site, on interstitials and in Ge. On 98 measured levels DD-RSH-CAM was 16% of the gap off on average, which passed our mark. It missed on 3d metals on a site, on interstitials, in Ge, on single acceptors, on interstitial hydrogen and on 3d metals. The tests of the method as it's run here weren't blind: the calculation, and our rules for which values count, were refined after results on those cases had been seen, though nothing was fitted to them. In earlier blind tests against measurement, all three passed our mark on hydrogen and missed it on single donors, and r²SCAN passed it on 3d metals and missed it on single acceptors. A level in the gap is never negative, so the tally of signs says nothing here."], "members": [{"member": "In3AlAs4 (P-43m)", "note": "None was found in r²SCAN+rVV10 and DD-RSH-CAM. None is counted, though there may be one, in HSE06."}, {"member": "Ga7AlAs8 (F-43m)", "note": "None is counted, though there may be one, in each method."}, {"member": "Ga3AlAs4 (P-43m)", "note": "None was found in r²SCAN and HSE06.", "DD-RSH-CAM": 1.82}, {"member": "GaAlAs2 (P-4m2)", "note": "None was found in r²SCAN and HSE06.", "DD-RSH-CAM": 2.0}, {"member": "AlAs (F-43m)", "note": "None was found in each method."}, {"member": "Ga3AlP4 (P-43m)", "note": "None was found in r²SCAN and HSE06.", "DD-RSH-CAM": 2.36}, {"member": "InAlP2 (P-4m2)", "r²SCAN": 2.1, "HSE06": 2.11, "DD-RSH-CAM": 2.16}, {"member": "AlP (F-43m)", "note": "None was found in each method."}, {"member": "GaAl3P4 (P-43m)", "note": "None was found in r²SCAN and HSE06.", "DD-RSH-CAM": 2.46}, {"member": "InAl3P4 (P-43m)", "r²SCAN": 2.37, "HSE06": 2.33, "DD-RSH-CAM": 2.4}, {"member": "YAl3N4 (Cm)", "note": "It is (0/−2) in r²SCAN and HSE06. It isn't settled in DD-RSH-CAM.", "r²SCAN": 2.87, "HSE06": 2.85}, {"member": "InAl7N8 (Cm)", "r²SCAN": 4.45, "HSE06": 4.43, "DD-RSH-CAM": 4.96}, {"member": "Al7BN8 (Cm)", "note": "It is (0/−2) in each method.", "r²SCAN": 4.52, "HSE06": 4.41, "DD-RSH-CAM": 5.0}, {"member": "LaAlO3 (R-3c)", "note": "None is counted, though there may be one, in HSE06 and DD-RSH-CAM. It isn't settled in r²SCAN. It has no larger supercell."}, {"member": "GaAl7N8 (Cm)", "note": "It is (0/−2) in HSE06 and DD-RSH-CAM.", "r²SCAN": 4.77, "HSE06": 4.73, "DD-RSH-CAM": 5.32}, {"member": "ScAl7N8 (Cm)", "r²SCAN": 4.26, "HSE06": 4.27, "DD-RSH-CAM": 4.82}, {"member": "AlN (P6_3mc)", "r²SCAN": 4.81, "HSE06": 4.76, "DD-RSH-CAM": 5.38}, {"member": "Y3Al5O12 (Ia-3d)", "note": "None is counted, though there may be one, in each method."}, {"member": "MgAl2O4 (Fd-3m)", "note": "It is (0/−2) in each method.", "r²SCAN": 6.23, "HSE06": 6.1, "DD-RSH-CAM": 7.48}, {"member": "Al2O3 (R-3c)", "note": "It was also given starting structures that our other runs suggested, which other members may have lacked.", "r²SCAN": 6.97, "HSE06": 6.81, "DD-RSH-CAM": 8.08}, {"member": "AlF3 (R-3c)", "note": "It is (0/−2) in each method.", "r²SCAN": 9.18, "HSE06": 9.08, "DD-RSH-CAM": 12.35}], "agreement": {"margin": 0.05, "all methods": {"on_each_member's_sign": {"agree": 11, "disagree": 0}, "on_each_pair's_order": {"agree": 53, "disagree": 0, "too_close_to_tell": 2}}, "r²SCAN against DD-RSH-CAM": {"on_each_member's_sign": {"agree": 10, "disagree": 0}, "on_each_pair's_order": {"agree": 43, "disagree": 0, "too_close_to_tell": 2}, "mean_difference": -0.829, "mean_absolute_difference_as_percent_of_the_mean_size": 14.3, "mean_absolute_difference_in_changes_between_members_as_percent_of_their_mean_size": 27.3}, "HSE06 against DD-RSH-CAM": {"on_each_member's_sign": {"agree": 10, "disagree": 0}, "on_each_pair's_order": {"agree": 43, "disagree": 0, "too_close_to_tell": 2}, "mean_difference": -0.892, "mean_absolute_difference_as_percent_of_the_mean_size": 15.4, "mean_absolute_difference_in_changes_between_members_as_percent_of_their_mean_size": 28.7}}}, {"quantity": "formation energy from the elements at 0 K, with the Fermi level in mid-gap, in eV", "methods_and_checks": ["The guest comes from its element at 0 K, and any atom that it replaces returns to its own, so no compound limits their chemical potentials. The Fermi level is in the middle of HSE06's gap, and each method has its own lowest charge there. The elements have r²SCAN's structures and magnetic orders in each method, but for weak moments and moves worth under 0.05 eV, and any change that r²SCAN found in a larger supercell is added in each. Unless it's noted otherwise, the r²SCAN and rev-vdW-DF2 values are VASP's, shifted by our DFT code's difference from it on single points in r²SCAN. The HSE06 value comes from the same code and supercells as its levels, with no dispersion forces. The rev-vdW-DF2 value comes from single points in VASP on r²SCAN's structures and spins, at each charge within 0.5 eV of the lowest in r²SCAN. HSE06's and rev-vdW-DF2's formation energies haven't been checked against measurements."], "members": [{"member": "In3AlAs4 (P-43m)", "r²SCAN+rVV10": 2.17, "HSE06": 2.14, "rev-vdW-DF2": 2.11}, {"member": "Ga7AlAs8 (F-43m)", "note": "The charge in mid-gap is +1 in r²SCAN, +2 in HSE06, +1 in rev-vdW-DF2.", "r²SCAN": 2.88, "HSE06": 2.79, "rev-vdW-DF2": 2.72}, {"member": "Ga3AlAs4 (P-43m)", "note": "The charge in mid-gap is +1 in r²SCAN, +2 in HSE06, +1 in rev-vdW-DF2.", "r²SCAN": 2.9, "HSE06": 2.85, "rev-vdW-DF2": 2.78}, {"member": "GaAlAs2 (P-4m2)", "note": "The charge in mid-gap is +1 in r²SCAN, +2 in HSE06, +1 in rev-vdW-DF2.", "r²SCAN": 2.86, "HSE06": 2.88, "rev-vdW-DF2": 2.74}, {"member": "AlAs (F-43m)", "r²SCAN": 2.71, "HSE06": 2.73, "rev-vdW-DF2": 2.58}, {"member": "Ga3AlP4 (P-43m)", "note": "The charge in mid-gap is +1 in r²SCAN, +2 in HSE06, +1 in rev-vdW-DF2.", "r²SCAN": 3.47, "HSE06": 3.44, "rev-vdW-DF2": 3.37}, {"member": "InAlP2 (P-4m2)", "note": "The charge in mid-gap is +1 in r²SCAN, +1 in HSE06, 0 in rev-vdW-DF2.", "r²SCAN": 3.14, "HSE06": 3.18, "rev-vdW-DF2": 3.04}, {"member": "AlP (F-43m)", "note": "The charge in mid-gap is +2 in r²SCAN, +2 in HSE06, +1 in rev-vdW-DF2.", "r²SCAN": 2.89, "HSE06": 2.88, "rev-vdW-DF2": 2.88}, {"member": "GaAl3P4 (P-43m)", "note": "The charge in mid-gap is +2 in r²SCAN, +2 in HSE06, +1 in rev-vdW-DF2.", "r²SCAN": 3.08, "HSE06": 3.08, "rev-vdW-DF2": 3.03}, {"member": "InAl3P4 (P-43m)", "r²SCAN": 3.08, "HSE06": 3.14, "rev-vdW-DF2": 2.99}, {"member": "YAl3N4 (Cm)", "note": "The charge in mid-gap is +2 in r²SCAN, +2 in HSE06, 0 in rev-vdW-DF2.", "r²SCAN": 4.62, "HSE06": 4.6, "rev-vdW-DF2": 4.54}, {"member": "InAl7N8 (Cm)", "r²SCAN": 5.53, "HSE06": 5.55, "rev-vdW-DF2": 5.64}, {"member": "Al7BN8 (Cm)", "r²SCAN": 5.99, "HSE06": 5.96, "rev-vdW-DF2": 6.06}, {"member": "LaAlO3 (R-3c)", "note": "It has no larger supercell.", "r²SCAN": 5.85, "HSE06": 5.9, "rev-vdW-DF2": 6.25}, {"member": "GaAl7N8 (Cm)", "r²SCAN": 6.27, "HSE06": 6.26, "rev-vdW-DF2": 6.36}, {"member": "ScAl7N8 (Cm)", "r²SCAN": 5.9, "HSE06": 5.88, "rev-vdW-DF2": 6.0}, {"member": "AlN (P6_3mc)", "r²SCAN": 6.54, "HSE06": 6.52, "rev-vdW-DF2": 6.63}, {"member": "Y3Al5O12 (Ia-3d)", "r²SCAN": 5.52, "HSE06": 5.51, "rev-vdW-DF2": 5.8}, {"member": "MgAl2O4 (Fd-3m)", "r²SCAN": 7.1, "HSE06": 7.14, "rev-vdW-DF2": 7.28}, {"member": "Al2O3 (R-3c)", "note": "The charge in mid-gap is +2 in r²SCAN, +2 in HSE06, 0 in rev-vdW-DF2. It was also given starting structures that our other runs suggested, which other members may have lacked.", "r²SCAN": 8.48, "HSE06": 8.58, "rev-vdW-DF2": 8.41}, {"member": "AlF3 (R-3c)", "r²SCAN": 7.78, "HSE06": 7.82, "rev-vdW-DF2": 6.98}], "agreement": {"margin": 0.1, "all methods": {"on_each_member's_sign": {"agree": 21, "disagree": 0}, "on_each_pair's_order": {"agree": 195, "disagree": 2, "too_close_to_tell": 13}}, "rev-vdW-DF2 against HSE06": {"on_each_member's_sign": {"agree": 21, "disagree": 0}, "on_each_pair's_order": {"agree": 195, "disagree": 1, "too_close_to_tell": 14}, "mean_difference": -0.0305, "mean_absolute_difference_as_percent_of_the_mean_size": 3.3, "mean_absolute_difference_in_changes_between_members_as_percent_of_their_mean_size": 10.4}, "r²SCAN against HSE06": {"on_each_member's_sign": {"agree": 20, "disagree": 0}, "on_each_pair's_order": {"agree": 176, "disagree": 0, "too_close_to_tell": 14}, "mean_difference": -0.005, "mean_absolute_difference_as_percent_of_the_mean_size": 0.7, "mean_absolute_difference_in_changes_between_members_as_percent_of_their_mean_size": 2.3}}}]}